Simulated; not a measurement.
{"film": "amorphous InGaZnO₄ (cooled at 270 K/ps)", "defect": "one added F", "series": "Added F atoms in amorphous InGaZnO₄ (cooled at 270 K/ps), from site to site", "method": "Plane-wave PAW DFT in our DFT code, at the one k-point (¼, ¼, ¼) and at the film's own fixed lattice. r²SCAN found the structures, with the middle of a smooth cutoff at 330 eV in the searches and then at 540 eV. HSE06, DD-PBE0 and HISS are single points at those structures, at 510 eV. DD-PBE0 has 1/ε∞ = 0.279 of exact exchange, by the film's calculated ε∞, and HISS is a double range-separated hybrid. An even number of electrons was relaxed without spin, and then tested for a lower magnetic state in r²SCAN, but not in the hybrids. \"HSE06, relaxed\" is no single point, but has each structure converged again in HSE06. At each charge DFT relaxed starting structures about the site. Where a first round of those gave a form of the wanted sort, with an even number of electrons, a learned potential proposed more. The lowest form of that sort was taken, which needn't be the lowest in the cell. Where hops were searched, it then settled, step by step, into any lower minimum that it reaches with its charge kept, either over less than 0.2 eV or, if that minimum is no hop away, by a way no higher than its lowest hop. The film wasn't annealed about it. Only the ion F⁻ was searched, between the film's atoms or in the place of an O that it pushes out. The first starts lay within about 3.5 Å of the chosen O, and were followed wherever they relaxed to. A formation energy has the Fermi level at the same method's conduction edge, counts F from ½F₂ at rest, and has Kumagai and Oba's correction for a charge's images. The edges are from a 2×2×2 mesh through Γ. Electrons that spread over more than a quarter of the atoms are the band's, and give no value. Atoms' charges and spins, lengths and harmonic wavenumbers are r²SCAN's, the last with all but the defect's own atoms held. A free energy adds the ideal gases, those atoms' modes and an O₂'s spin states, less the chosen O's three modes for each O of the film that those atoms include or replace, and no other change in the film's vibrations or edges. To see whether the glass itself had relaxed, each of r²SCAN's forms was undone and relaxed, which can miss a gain. A form one hop away wasn't, and may include one. It's the end of a hop that was recorded, and others may end lower. In, Ga and Zn count as bonded to O, F or N within 2.65, 2.35 and 2.5 Å, and to Cl within 0.35 more. Two anions are bonded within 2.1 Å, or 2.3 with Cl. A metal's count of O leaves out an added O₂. Its bond to O is broken or made if it passes that length by 0.15 Å on both sides. Coordinates are in Å from the middle of the defect's anions, or from the O that has most of a lone hole, as are a form's distances to the chosen site and to other forms. The film's change leaves out any atom that is added or taken out, with its bonds.", "film's_making": "The film is modelled by 8 cubic, periodic and stoichiometric cells of 168 atoms, with no surface and no hydrogen of their own. A learned potential cooled each from a melt, at 270 K/ps from 1,900 to 700 K, at no pressure. r²SCAN relaxed the cells to zero pressure, though a cube keeps a shear stress of about 1 GPa, and aged them: it put a vacancy (neutral, and +2) or a proton at each O, or a hydride beside each metal atom, relaxed, undid that and relaxed again, and kept any form that was over 0.04 eV lower with no O–O or metal–metal bond. A wider search can still find lower ones. A sputtered or ALD film isn't made so, and its structure may differ.", "known_errors": "At 30 sites of ten such defects in three compositions, r²SCAN's search was repeated with up to twice the starts and other random shakes. Of their 55 forms, 51 kept their energy within 0.05 eV. The other four differed by 0.3 to 0.5 eV (20 to 35% of r²SCAN's mean gap), two each way, so a search can miss a lower form. In cells four times as large, relaxed again in r²SCAN at the lower cutoff and with no new search, 55 formation energies moved by 0.13 eV, and 39 levels by 0.12 (root mean squares; both about 9% of that gap). Those of charged added O, of two holes and of two trapped electrons moved by up to 0.5. At the same structures, 16 r²SCAN levels differed in VASP by 0.04 eV, and 47 formation energies by 0.08 (root mean squares; 3 and 6% of that gap).", "lab_check": "No energy or level of this defect in an amorphous film was compared with a measurement, so those and their trends with composition are unchecked. In crystals, the enthalpies of making ZnF₂ and GaF₃ from their metals' oxides and F₂, with O₂ given off, were compared with measured ones, at 298 K and with r²SCAN's harmonic modes. HSE06's were 2.5% off (0.05 eV for each F; a root mean square), within our bar of 0.2 eV, r²SCAN's and DD-PBE0's 3%, and HISS's 6%. HSE06's gap of amorphous InGaZnO₄ is 21% under measured ones, and DD-PBE0's and HISS's are 8 to 9% over.", "cell": {"atoms": "In24 Ga24 Zn24 O96", "side_Å": 13.01, "film's_density_g/cm³": 5.75}, "site": "cell 3, site 167, an O that was chosen at random, apart from its cell's others", "cell's_gap_eV": {"r²SCAN": 1.24, "HSE06": 2.32, "DD-PBE0": 3.29, "HISS": 3.19, "HSE06, relaxed": 2.4}, "calculated_static_permittivity_in_the_correction": 12.3, "charges": [{"charge": "−1", "starting_structures": "54", "it_is": "a fluoride ion", "its_anions": [{"atom": "F", "its_metals_(and_how_many_O_each_has)": "Ga at 1.97 Å (4 O), Ga at 2.03 Å (4 O)", "Bader_charge_e": -0.81}], "from_the_chosen_site_Å": 6.65, "film's_change": {"furthest_move": "Ga by 0.30 Å"}, "atoms_within_3.5_Å_xyz": "F 0.00 0.00 0.00; Ga -1.66 1.04 -0.09; Ga 0.35 -1.84 0.79; O 1.97 -1.72 -0.04; O -0.65 2.54 -0.40; O 0.33 -1.04 2.48; O -1.22 -2.44 0.11; O -2.28 0.44 1.50; O -2.28 0.08 -1.57; Ga 1.25 0.63 2.43; O 2.46 1.06 1.12; In 2.83 0.07 -0.74; Ga -2.34 -1.75 -1.15; O 2.02 1.27 -2.22; O 0.16 2.18 2.61", "its_own_atoms'_wavenumbers_cm⁻¹": [418, 284, 188], "formation_energy_eV": {"r²SCAN": -3.53, "HSE06": -3.47, "DD-PBE0": -3.92, "HISS": -4.05, "HSE06, relaxed": -3.5}, "of_which_the_images'_correction_in_r²SCAN_eV": 0.12, "to_add_for_a_free_energy_eV": {"against": "1 bar of F₂", "100 °C": 0.33, "250 °C": 0.45}}], "note_on_the_runs": "A run of rough relaxations has up to four, with the time of all and the steps of the longest.", "run_times": ["rough r²SCAN relaxations of a search, in our DFT code, 16 runs (168 to 169 atoms): 95 to 1,443 s each on 4 vCPUs (AMD EPYC, Intel Xeon).", "relaxations with a learned potential, and not DFT (169 atoms): 8 s on one shared H100.", "r²SCAN relaxation and single point, in our DFT code, 2 runs (168 to 169 atoms): 162 to 244 s each on 8 vCPUs (AMD EPYC).", "single points in HSE06, DD-PBE0, HISS, with the search for lower states, in our DFT code (169 atoms): 41 s on one H100.", "HSE06 relaxation and single point, in our DFT code (169 atoms): 26 s on one H100.", "r²SCAN force constants by finite differences, in our DFT code, 2 runs (168 to 169 atoms): 276 to 282 s each on 8 vCPUs (AMD EPYC, Intel Xeon).", "the molecule F₂ in each method, with its modes, in our DFT code (2 atoms): 166 s on 8 vCPUs (AMD EPYC).", "rough r²SCAN relaxations of a search, in our DFT code (168 atoms): 48 s on 8 vCPUs (AMD EPYC).", "single points in HSE06, DD-PBE0, HISS, with the search for lower states, in our DFT code (168 atoms): 41 s on one H200.", "HSE06 relaxation and single point, in our DFT code (168 atoms): 22 s on one H200.", "single points in r²SCAN, HSE06, DD-PBE0, HISS, with the search for lower states, in our DFT code (168 atoms): 120 s on one H200.", "single points in HSE06, with the search for lower states, in our DFT code (168 atoms): 39 s on one H200."]}